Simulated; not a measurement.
{"formula": "Ca2Ni", "space_group": "Cmcm", "property": "orbital make-up of the electronic states", "method": {"name": "r²SCAN, with Löwdin's projections of the states", "program": "our DFT code", "known_error": "In our tests on 61 crystals, our DFT code and VASP agreed within 0.05 eV on a centre and 1 point on a share nine times in ten, but another choice of orbitals often changes a share by 10 to 60% of itself, and typically moves a centre by 0.1 eV, or by 0.3 for an early metal's d and 0.7 for a metal's p."}, "notes": ["Our DFT code projects the states on free atoms' orbitals, made orthogonal by Löwdin's method, and our own script averages over energy, so counts and shares are approximate.", "A shell's centre is the mean energy of the middle 80% of its filled states, over all its element's atoms, and its marks are the means around their 10% and 90% points. Its count includes its share of the bonds, so a formally empty shell has one too.", "Energies are from the Fermi level, and states are counted down to −12 eV. A shell may have gaps between its marks, so its centre is a mean and needn't be a level. Weight in a distant band can pull a mark far out, and the centre too.", "Densities of states are of both spins, and are converged to about 5%, except beside narrow peaks and in dips. Those at the Fermi level are averaged over about 0.1 eV, so beside a steep edge they take in its tail.", "The rest of the states lies in shells that aren't named, such as most elements' outer s, or in no orbital, as between the atoms. Most metals' empty p shells aren't projected on, so their neighbours' counts and shares take in part of that weight.", "The empty d shell of Ca is projected on for the shares, and not for the counts.", "The d shell of Ca is wide enough to take in part of the neighbours' states, so its weight at the Fermi level can be too high."], "caution": "The crystal's structure or ground state is in some doubt; see the notes after the results.", "structure": {"cell": {"a": 4.228, "b": 19.945, "c": 4.032}, "sites": [["Ca", "4c", 0, 0.0708, 0.25], ["Ca", "4c", 0, 0.3144, 0.25], ["Ni", "4c", 0, 0.4725, 0.25]], "relaxed_in": "r²SCAN", "starting_structure": "a calculated one from the Alexandria database"}, "values": {"filled_shells": {"Ni 3d": {"electrons_per_atom": 9.1, "centre_eV": -1.59, "lower_mark_eV": -2.5, "upper_mark_eV": -0.6}}, "states_at_the_fermi_level_per_eV_per_atom": 0.6, "mean_states_per_eV_per_atom_in_ranges_from_the_fermi_level": {"−1.5 to 0 eV": 1.37, "−0.3 to 0 eV": 0.81, "0 to 0.3 eV": 0.59, "0 to 1.5 eV": 0.88}, "shares_at_the_fermi_level_percent": {"Ca 3d": 48, "Ni 3d": 25, "the rest": 27}, "states_at_the_fermi_level_per_eV_per_atom_of_its_element": {"Ca 3d": 0.43, "Ni 3d": 0.45}}, "ground_state": {"method": "r²SCAN", "program": "our DFT code", "energy_above_hull_meV_per_atom": 39, "magnetic_order": "antiferromagnetic", "kind_of_order_is_decided_in_this_method": false}, "notes_on_the_results": {"notes": ["Within 1.5 eV of the Fermi level the density of states, per eV and atom and averaged over about 0.1 eV, is highest (1.89) at the lower end of that range. Within 1.5 eV of the Fermi level it is lowest (0.54) at +0.10 eV.", "The remaining notes are on the crystal's structure and ground state.", "Another structure of this formula, one from OQMD in space group Pnma, lies 31 meV per atom below the crystal.", "The magnetic order is undecided, since the lowest states are too close to rank with confidence. Only some starts reach its moments, and DFT often gives such a metal moments that the real one lacks, so this one's may not be real."]}, "run_times": {"this_property": ["Our DFT code, r²SCAN single point with density of states, 2 runs (12 atoms, 180 k-points, 896-point k-mesh for the density of states, spin-polarised): 93 s to 2.6 min each on 16 vCPUs (Intel Xeon).", "Of these, the runs added for the analysis of the shells (methods run: r²SCAN) used 25 vCPU-minutes.", "Of these, the runs added for the analysis of the Fermi level (methods run: r²SCAN) used 42 vCPU-minutes.", "A calculation may also rest on runs that weren't added for it."]}}